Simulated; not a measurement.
{"material": "amorphous Ge₄₄Sb₅Te₂₈Se₂₃", "family": "selector and phase-change alloys", "design": {"base": "Ge", "second": "Se", "second_percent": 23, "third": "Te", "third_percent": 28, "fourth": "Sb", "fourth_percent": 5}, "nominal_atomic_percent": {"Ge": 44.0, "Sb": 5.0, "Se": 23.0, "Te": 28.0}, "method": "A learned potential (a NEP) cooled 6 melts of about 100 atoms (starting temperature 1200 K) at 0.7 K/ps, under 0.3 GPa, and another, PET-MAD, annealed them. r²SCAN+rVV10 then relaxed each glass's atoms and volume at 0 K. The melts were cooled under a load, which was chosen to bring six trial glasses near their measured densities. So fast a quench leaves more disorder than a real glass has, and the composition may really crystallise or unmix. The cells were relaxed in r²SCAN+rVV10 at one k-point, without spin, first by VASP and then more tightly by our DFT code, which moved a cell's atoms by up to 0.65 Å. The density, the neighbours, the spectrum and HSE06's levels are our DFT code's, of the cells as it left them. The moduli, the formation energy and any dielectric constant are VASP's, of the cells as VASP had left them. A cell counts as relaxed if no force is over 0.15 eV/Å. A learned potential proposes how the ions follow a strain or a field, and directions in which it slides are pinned. That can leave one cell's modulus a fifth too high. The moduli are Voigt's averages, an upper bound. Neighbours are counted within 0.4 Å of the sum of their covalent radii but not across four-membered rings, and their means are over the atoms. The mean bond length averages each kind of bond's median. The formation energy is from the elements' crystals and molecules, whose runs had their own cutoff and k-meshes, with no correction. The electrons' responses are plain r²SCAN's. The spectrum is our DFT code's, of independent electrons on a 2×2×2 mesh, with the empty bands raised by HSE06's shift. Tauc's line is fitted where α is 100,000 to 400,000 per cm. The index is at 1550 nm, from that spectrum alone. The index leaves out the defects' absorption, below the Tauc gap or under 0.25 eV in r²SCAN. A nearly gapless cell's index can be a fifth from the others'. The gap between a cell's HSE06 levels is left out where its gap at Γ in r²SCAN+rVV10 is under 0.25 eV, as such a cell may have a lower state with spin. In plain r²SCAN the mean gap of the cells whose HSE06 gaps are given is 0.47 eV at Γ, but 0.30 eV on the spectrum's mesh, so a gap at Γ can overstate a cell's band gap.", "check_against_measurements": {"summary": "Against measurements on chalcogenide films and glasses, this method's mean error, and its root-mean-square error in a change, were: density 3% low and 4% (32 cases, and 1 with no value); Young's modulus 14% low and 20% (32 cases); index 7% high and 11% (18 cases); dielectric constant κ 4% high and 24% (8 cases, and 2 with no value); Tauc gap 22% low and 29% (27 cases). Over amorphous materials of all sorts, they were 1% high and 2% for 50 bond lengths, and 1% high and 13% for 53 coordination numbers. Between like materials the Tauc gap did no better than predicting no change. There were too few cases to judge dielectric constant κ. No formation energy or thermal conductivity was compared. The check didn't have our DFT code's relaxation, spectra and levels, so the errors with those are untested.", "properties": {"density": {"bar": "met", "least_change_taken_as_resolved": "10%"}, "Young's modulus": {"bar": "missed, with an error in a change of 20%, against a bar of 13% and 44% for predicting no change", "least_change_taken_as_resolved": "22%"}, "refractive index": {"bar": "missed, with an error in a change of 11%, against a bar of 3.5% and 22% for predicting no change", "least_change_taken_as_resolved": "13%"}, "mean bond length": {"bar": "missed, with an error in a change of 2.7% among films, against a bar of 2% and 22% for predicting no change", "least_change_taken_as_resolved": "4%"}, "mean coordination number": {"bar": "missed, with an error in a change of 13% (15% among films), against a bar of 10% and 69% for predicting no change", "least_change_taken_as_resolved": "17%"}}, "failed": {"Tauc gap, between like materials": "an error in a change of 29%, against a bar of 9% and 24% for predicting no change"}}, "density_g_per_cm3": {"mean": 5.286, "standard_error": 0.027, "cells": 6}, "youngs_modulus_gpa": null, "refractive_index": {"mean": 4.351, "standard_error": 0.081, "cells": 6}, "static_dielectric_constant": {"mean": 30.095, "standard_error": 0.375, "cells": 2}, "tauc_gap_ev": {"mean": 0.553, "standard_error": 0.076, "cells": 6}, "mean_coordination": {"mean": 2.953, "standard_error": 0.012, "cells": 6}, "mean_bond_length_angstrom": {"mean": 2.63, "standard_error": 0.008, "cells": 6}, "formation_energy_ev_per_atom": {"mean": -0.019, "standard_error": 0.003, "cells": 6}, "reuss_lower_bound_on_youngs_modulus_gpa": null, "neighbours": {"Ge": {"Ge": {"number": 0.833, "median_distance_angstrom": 2.562}, "Sb": {"number": 0.08, "median_distance_angstrom": 2.718}, "Se": {"number": 1.155, "median_distance_angstrom": 2.496}, "Te": {"number": 1.424, "median_distance_angstrom": 2.724}}, "Sb": {"Ge": {"number": 0.7, "median_distance_angstrom": 2.718}, "Sb": {"number": 0.133, "median_distance_angstrom": 2.905}, "Se": {"number": 0.933, "median_distance_angstrom": 2.639}, "Te": {"number": 1.4, "median_distance_angstrom": 2.878}}, "Se": {"Ge": {"number": 2.21, "median_distance_angstrom": 2.496}, "Sb": {"number": 0.203, "median_distance_angstrom": 2.639}}, "Te": {"Ge": {"number": 2.238, "median_distance_angstrom": 2.724}, "Sb": {"number": 0.25, "median_distance_angstrom": 2.878}, "Te": {"number": 0.024, "median_distance_angstrom": 2.817}}}, "spectrum": {"note": "Near and below the gap it includes the defect states that so fast a quench leaves. There one cell's transition can dominate, and so coarse a mesh can exaggerate it. Points that those lowest transitions dominate are left out.", "photon_energy_ev": [0.1, 1.1, 1.6, 2.1, 2.6, 3.1, 3.6], "epsilon_2": [0.0, 7.017, 10.232, 12.605, 14.612, 15.248, 15.184]}, "each_cells_hse06_gap_between_levels_at_gamma_ev": [null, 0.711, 0.49, 0.778, 0.848, 0.645], "hse06_shift_of_the_spectrum_ev": 0.278, "each_cells_refractive_index": [4.013, 4.223, 4.511, 4.483, 4.562, 4.35], "notes_on_the_results": {"why_null": "Values of youngs_modulus_gpa and reuss_lower_bound_on_youngs_modulus_gpa that aren't known to be sound are left out.", "remarks": ["Cell 1 gave no response to a field. As VASP had left it, its gap in r²SCAN is under 0.25 eV on the spectrum's finer mesh, which is too narrow for a finite field, and its response is left out.", "Cell 3 gave no response to a field. As VASP had left it, its gap in r²SCAN is under 0.25 eV, which is too narrow for a finite field.", "HSE06's highest filled and lowest empty levels at Γ may be a defect's.", "HSE06's shift is how much further apart it puts the six levels on each side of the gap, on average, than r²SCAN does.", "Tauc's line is fitted to the cells' mean r²SCAN spectrum of independent electrons, raised by HSE06's shift, where α is 100,000 to 400,000 cm⁻¹.", "The cells that have a spectrum have a mean density of 5.286 g/cm³.", "These cells' mean spectrum absorbs at the index's wavelength (α is about 50,000 cm⁻¹), so that figure is the real part."]}, "run_times": ["melt and quench on a learned NEP in LAMMPS, and an anneal on PET-MAD-S 1.6, 6 runs (99 to 101 atoms): 930 to 1,014 s each on 4 vCPUs (AMD EPYC).", "r²SCAN+rVV10 relaxation in our DFT code, 6 runs (99 to 101 atoms): 85 to 193 s each on 8 vCPUs (AMD EPYC).", "r²SCAN optical spectrum and HSE06 levels in our DFT code, 6 runs (99 to 101 atoms): 104 to 143 s each on 16 vCPUs (AMD EPYC)."]}